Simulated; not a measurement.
{"formula": "Ag2Se", "space_group": "Pnma", "property": "dielectric response", "method": {"name": "r²SCAN perturbation theory, at 0 K", "program": "dft", "known_error": "In our tests against measurements, in r²SCAN, electronic permittivities were typically 5% off (81 crystals)."}, "notes": ["The remaining notes are on the crystal's structure and ground state.", "r²SCAN puts Cu's and Ag's filled d levels too high, so such a compound's gap is typically 0.6 to 1.1 eV too narrow, and can close."], "caution": "Some of these results are doubtful; see the notes after them.", "values": {"static_permittivity": null, "electronic_permittivity": null, "ionic_permittivity": null, "refractive_index": null, "principal_refractive_indices": null, "birefringence": null, "reflectance_below_the_gap": null, "electronic_polarisability_Å3_per_formula_unit": null, "static_permittivity_tensor": null, "electronic_permittivity_tensor": null, "born_charges_e": null, "infrared_active_frequencies_cm-1": null, "permittivity_that_each_adds": null, "other_optical_frequencies_cm-1": null, "highest_polar_longitudinal_frequency_cm-1": null}, "structure": {"cell": {"a": 7.163, "b": 4.887, "c": 6.993}, "sites": [["Ag", "4c", 0.0763, 0.25, 0.2012], ["Ag", "4c", 0.3899, 0.25, 0.9292], ["Se", "4c", 0.2823, 0.25, 0.5307]], "relaxed_in": "r²SCAN", "starting_structure": "a calculated one from the Open Quantum Materials Database"}, "ground_state": {"method": "r²SCAN", "program": "dft", "energy_above_hull_meV_per_atom": 9, "magnetic_order": "none"}, "notes_on_the_results": {"notes": ["The k-mesh may be coarse for the vibrations. It wasn't refined further, since a small error in their forces would change the static permittivity by under 4%.", "The numbers that follow are only as calculated, and are too unsure to count as results. In r²SCAN the gap is only 0.08 eV, under our limit of 0.1 eV, below which the response to a field may not be converged.", "Electronic permittivity ε∞, with the ions held: 16.10 along a, 27.01 along b and 18.37 along c, with a mean of 20.49. Well below the gap and above the vibrations, the mean gives a refractive index of 4.527, and the birefringence is 1.185. The least direct gap is only 0.13 eV in r²SCAN, whose gaps are usually too narrow, so the electronic permittivity and the figures that grow with it may be too large. In our tests r²SCAN's ε∞ was 7% above measurement in GaAs, but 29% in Cu₂O, whose band edge has d states.", "Born charges in e, as means over directions: Ag1 +1.36 (principal values +1.02, +1.34 and +1.72), Ag2 +1.61 (principal values +1.36, +1.59 and +1.89), Se −2.97 (principal values −3.28, −3.23 and −2.42).", "Static permittivity, with the ions free and the cell held: 29.5 along a, 53.0 along b and 46.0 along c, with a mean of 42.8. Of the 22.3 that the ions add to the mean permittivity, 8.50 comes from the vibration at 74 cm⁻¹ (kinetic energy 72% Se and 28% Ag), 4.90 from that at 61 cm⁻¹ (63% Se and 37% Ag) and 3.43 from that at 38 cm⁻¹ (83% Ag and 17% Se). The polar vibrations' mean frequency, weighted by what each adds and taken over inverse squares, is 59 cm⁻¹.", "Optical vibrations at Γ, without the longitudinal shift, run from 28 to 171 cm⁻¹, and number 33. The lowest optical vibration's kinetic energy is 79% Ag and 21% Se, and the highest one's 68% Se and 32% Ag. With the field that a long polar wave brings, the polar vibrations reach 167 cm⁻¹ at most, so the highest frequency is still the 171 of one that isn't polar.", "The remaining notes are on the crystal's structure and ground state.", "The crystal lies 9 meV per atom above another structure of this formula, a measured one (COD 2230972) in space group P2_12_12_1."]}, "run_times": {"this_property": ["r²SCAN DFPT Γ-point phonons, permittivity and Born charges with their ground state (12 atoms, 160 k-points, further k-points of its own for the field's response): 3.4 min on 16 vCPUs (AMD EPYC)."]}}